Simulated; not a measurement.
{"formula": "U3Ni3Sn4", "space_group": "I-43d", "property": "altermagnetism and spin splitting", "method": {"name": "r²SCAN", "program": "The DFT code and BoltzTraP2 26.3.1", "known_error": "Its classing of a given order agreed with a second analysis for all 137 antiferromagnets in our tests, and r²SCAN overstated the largest splitting by 40% in the one metal that we set against photoemission (Yang et al., arXiv:2405.12575)."}, "notes": ["The remaining notes are on the crystal's structure and ground state.", "A partly filled 5f shell has several states in r²SCAN, and a calculation can end in one that is up to 0.1 eV per atom above the lowest, with another gap and another ranking of the magnetic orders. In our tests, r²SCAN's volumes for metals with moments on uranium ran from 4% too small to 7% too large.", "The moments on uranium are the spins alone, without the orbital moment, which opposes the spin and is usually as large or larger. The real moments on uranium, and their order, may be quite different, and in many such metals they vanish.", "DFT can miss strong correlation in the 5f bands of uranium, so the real states at the Fermi level may be quite different.", "r²SCAN can give a metal moments that are too large, or that the real one lacks, and can choose the wrong order."], "caution": "The crystal's structure or ground state is in some doubt; see the notes after the results.", "structure": {"cell": {"a": 9.439}, "sites": [["U", "12a", 0.375, 0, 0.25], ["Ni", "12b", 0.875, 0, 0.25], ["Sn", "16c", 0.08, 0.08, 0.08]], "relaxed_in": "r²SCAN", "starting_structure": "a measured one from the Crystallography Open Database"}, "values": {"is_altermagnet": true, "largest_spin_moment_within_a_sphere_μB": 2.16, "wave_type": "d", "mean_splitting_in_the_top_1_eV_of_filled_states_eV": 0.019, "mean_splitting_in_the_bottom_1_eV_of_empty_states_eV": 0.035, "largest_splitting_in_those_filled_states_eV": 0.151, "largest_spin_polarisation_of_a_current_percent": 15, "is_clearly_below_other_sorts_of_order": null, "best_other_order_less_best_altermagnet_meV_per_magnetic_atom": 4.1}, "ground_state": {"method": "r²SCAN", "program": "dft", "energy_above_hull_meV_per_atom": 0, "magnetic_order": "antiferromagnetic"}, "notes_on_the_results": {"notes": ["In the calculated order, spins are opposed in 2/3 of the U–U pairs at 4.41 Å and in 1/3 at 5.28 Å. The real crystal's pattern can be another.", "It is an altermagnet, of d-wave type. No translation or inversion takes one spin's atoms to the other's, but a glide reflection does. So the two spins' bands are split, with a sign that changes across two surfaces through Γ. Of the orders that were searched, the best that isn't an altermagnet lies 4.1 meV per U higher. An order that alternates from cell to cell is no altermagnet. For each of the 4 distinct ways to double the cell, the one that is most like this order was also run, with no atom moved from this order's own relaxed structure. The lowest of those, which alternates across the (110) planes, lies 5.9 meV per U higher. The energy that is given for the best other order counts the lowest of the doubled cells too.", "The splittings leave out spin–orbit coupling, and are between each band and the same band of the other spin at its k-point. A mean splitting is over a mesh of 251 k-points that is skewed to keep off the planes where symmetry allows no splitting. The largest splitting found in the top 1 eV of the filled states is 0.15 eV, between −0.12 and +0.03 eV from the Fermi level, at N. Bands are paired in order of energy, which understates a splitting where they cross. By BoltzTraP2, at 300 K and with one relaxation time for both spins, a current is polarised by up to 15%, one way roughly along [0 1 0] and the other way roughly along [1 0 0].", "The remaining notes are on the crystal's structure and ground state.", "In its magnetic order, a distortion strains the crystal by up to 0.4% and shifts atoms by up to 0.01 Å, which is averaged out in the structure that is given."]}, "run_times": {"this_property": ["r²SCAN single point with band energies (20 atoms, 6×6×6 k-mesh, bands at 125 k-points, spin-polarised): 3.6 min on 16 vCPUs (AMD EPYC).", "BoltzTraP2, band interpolation and Boltzmann transport for one spin (20 atoms, 15 bands, 150 irreducible k-points): 3 s on 16 vCPUs (AMD EPYC).", "r²SCAN single point, 5 runs (spin-polarised): from 91 s (20 atoms, 128 k-points) to 3.8 min (40 atoms, 64 k-points) on 16 vCPUs (AMD EPYC), summing to 13 min.", "Together these used 4.4 vCPU-hours."]}}